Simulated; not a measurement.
{"formula": "IrAs2", "space_group": "P2_1/c", "property": "formation and cohesive energy", "units": {"formation energy": "eV per atom", "cohesive energy": "eV per atom"}, "notes": ["The measured volume is a single paper's, mostly at room temperature, and other papers' can differ from it by 1 or 2%.", "These energies are for 0 K, without zero-point motion, and without spin–orbit coupling unless their method names it.", "The starting structure is a measured one from the Crystallography Open Database, with 12 atoms in the primitive cell.", "A method without structure_from relaxed the crystal itself. Its time sums all of its runs on this crystal, with any search of magnetic orders. A method with structure_from starts from that ground state, whose runs its time leaves out, and so does one with relaxed_again_from, which then relaxes the crystal by its own method. Runs on elements and free atoms, which many crystals share, are mostly left out too. Machines differ, so like runs' times can differ severalfold. K-points are counted before symmetry."], "calculated": {"the local density approximation": [{"method": "LDA", "program": "our DFT code", "notes": ["Its PAW files were made for PBE, and in tests two programs' LDA formation energies typically differed by 0.01 eV per atom, and by 0.02 in oxides."], "values": {"formation energy": -0.507}, "volume_above_measured_percent": -1.4, "vCPU_hours": 0.25, "longest_run": "Our DFT code, LDA single point with band energies (12 atoms, 5×5×5 k-mesh, bands at 15 k-points): 30 s on 4 vCPUs (Intel Xeon)"}], "GGAs": [{"method": "AM05", "program": "VASP 6.6.1", "values": {"formation energy": -0.489}, "volume_above_measured_percent": -0.2}, {"method": "BLYP", "program": "our DFT code", "values": {"formation energy": -0.367}, "volume_above_measured_percent": 10.4, "vCPU_hours": 0.35, "longest_run": "Our DFT code, BLYP single point (12 atoms, 192 k-points): 30 s on 4 vCPUs (Intel Xeon)"}, {"method": "PBE", "program": "VASP 6.6.1", "values": {"formation energy": -0.47}, "volume_above_measured_percent": 4.1}, {"method": "PBE", "program": "our DFT code", "values": {"formation energy": -0.469}, "volume_above_measured_percent": 4.0, "vCPU_hours": 0.33, "longest_run": "Our DFT code, PBE single point with band energies (12 atoms, 5×5×5 k-mesh, bands at 46 k-points): 53 s on 4 vCPUs (Intel Xeon)"}, {"method": "PBEsol", "program": "our DFT code", "values": {"formation energy": -0.494}, "volume_above_measured_percent": 0.4, "vCPU_hours": 0.26, "longest_run": "Our DFT code, PBEsol single point with band energies (12 atoms, 5×5×5 k-mesh, bands at 78 k-points): 33 s on 4 vCPUs (Intel Xeon)"}, {"method": "PBEsol", "program": "VASP 6.6.1", "values": {"formation energy": -0.493}, "volume_above_measured_percent": 0.4}, {"method": "revPBE", "program": "our DFT code", "values": {"formation energy": -0.414}, "volume_above_measured_percent": 5.2, "vCPU_hours": 0.34, "longest_run": "Our DFT code, revPBE single point with band energies (12 atoms, 5×5×5 k-mesh, bands at 71 k-points): 48 s on 4 vCPUs (Intel Xeon)"}, {"method": "RPBE", "program": "our DFT code", "values": {"formation energy": -0.398}, "volume_above_measured_percent": 5.7, "vCPU_hours": 0.27, "longest_run": "Our DFT code, RPBE single point with band energies (12 atoms, 5×5×5 k-mesh, bands at 71 k-points): 36 s on 4 vCPUs (Intel Xeon)"}], "GGAs with dispersion forces": [{"method": "BEEF-vdW", "program": "VASP 6.6.1", "values": {"formation energy": -0.393}, "volume_above_measured_percent": 5.6}, {"method": "optB86b-vdW", "program": "VASP 6.6.1", "values": {"formation energy": -0.458}, "volume_above_measured_percent": 2.4}, {"method": "optB88-vdW", "program": "VASP 6.6.1", "values": {"formation energy": -0.45}, "volume_above_measured_percent": 4.6}, {"method": "PBE+D3", "program": "our DFT code", "values": {"formation energy": -0.485}, "volume_above_measured_percent": 0.8, "vCPU_hours": 0.29, "longest_run": "Our DFT code, PBE+D3 single point (12 atoms, 48 k-points, spin-polarised): 38 s on 4 vCPUs (Intel Xeon)"}, {"method": "rev-vdW-DF2", "program": "VASP 6.6.1", "values": {"formation energy": -0.449}, "volume_above_measured_percent": 2.9}, {"method": "revPBE+D3", "program": "our DFT code", "values": {"formation energy": -0.492}, "volume_above_measured_percent": -0.8, "vCPU_hours": 0.33, "longest_run": "Our DFT code, revPBE+D3 single point (12 atoms, 48 k-points, spin-polarised): 38 s on 4 vCPUs (Intel Xeon)"}, {"method": "rVV10", "program": "VASP 6.6.1", "values": {"formation energy": -0.4}, "volume_above_measured_percent": 7.9}, {"method": "vdW-DF-cx", "program": "VASP 6.6.1", "values": {"formation energy": -0.467}, "volume_above_measured_percent": 0.9}, {"method": "vdW-DF2", "program": "VASP 6.6.1", "values": {"formation energy": -0.326}, "volume_above_measured_percent": 15.4}, {"method": "vdW-DF3-opt2", "program": "VASP 6.6.1", "values": {"formation energy": -0.45}, "volume_above_measured_percent": 2.6}], "meta-GGAs": [{"method": "LAK", "program": "VASP 6.6.1", "values": {"formation energy": -0.513}, "volume_above_measured_percent": 5.2}, {"method": "MS2", "program": "VASP 6.6.1", "values": {"formation energy": -0.517}, "volume_above_measured_percent": -0.9}, {"method": "OFR2", "program": "VASP 6.6.1", "notes": ["In our tests this functional took one or more elements, which it isn't run on, to energies that seem too low by over 0.1 eV per atom. A compound could do the same."], "values": {"formation energy": -0.536}, "volume_above_measured_percent": 0.8}, {"method": "revTPSS", "program": "VASP 6.6.1", "notes": ["In our tests this functional took one or more elements, which it isn't run on, to energies that seem too low by over 0.1 eV per atom. A compound could do the same."], "values": {"formation energy": -0.437}, "volume_above_measured_percent": 0.3}, {"method": "r²SCAN", "program": "our DFT code", "values": {"formation energy": -0.555, "cohesive energy": 4.84}, "volume_above_measured_percent": 1.7, "vCPU_hours": 0.31, "longest_run": "Our DFT code, r²SCAN single point (12 atoms, 180 k-points): 21 s on 4 vCPUs (AMD EPYC)"}, {"method": "r²SCAN", "program": "VASP 6.6.1", "values": {"formation energy": -0.56, "cohesive energy": 4.83}, "volume_above_measured_percent": 1.7}, {"method": "r²SCAN", "program": "ABINIT 10.8.3", "values": {"formation energy": -0.559}, "volume_above_measured_percent": 1.8}, {"method": "r²SCAN+D3", "program": "our DFT code", "values": {"formation energy": -0.576}, "volume_above_measured_percent": 0.3, "vCPU_hours": 0.37, "longest_run": "Our DFT code, r²SCAN+D3 single point with band energies (12 atoms, 5×5×5 k-mesh, bands at 17 k-points): 56 s on 4 vCPUs (Intel Xeon)"}, {"method": "r²SCAN+D4", "program": "our DFT code", "values": {"formation energy": -0.575}, "volume_above_measured_percent": 0.7, "vCPU_hours": 0.4, "longest_run": "Our DFT code, r²SCAN+D4 single point (12 atoms, 180 k-points): 50 s on 4 vCPUs (Intel Xeon)"}, {"method": "r²SCAN+rVV10", "program": "our DFT code", "values": {"formation energy": -0.557, "cohesive energy": 5.13}, "volume_above_measured_percent": 0.8, "vCPU_hours": 0.37, "longest_run": "Our DFT code, r²SCAN+rVV10 single point (12 atoms, 48 k-points, spin-polarised): 31 s on 4 vCPUs (Intel Xeon)"}, {"method": "r²SCAN-L", "program": "VASP 6.6.1", "notes": ["In our tests this functional took one or more elements, which it isn't run on, to energies that seem too low by over 0.1 eV per atom. A compound could do the same."], "values": {"formation energy": -0.481}, "volume_above_measured_percent": 3.8}, {"method": "SCAN", "program": "VASP 6.6.1", "values": {"formation energy": -0.598}, "volume_above_measured_percent": 0.0}, {"method": "r²SCAN+rVV10, corrected for spin–orbit coupling", "program": "our DFT code", "structure_from": "r²SCAN+rVV10", "spin_orbit_shift_from": {"formation energy": "r²SCAN+rVV10+SOC in our DFT code"}, "values": {"formation energy": -0.548}, "vCPU_hours": 0.076, "longest_run": "Our DFT code, r²SCAN+rVV10+SOC single point with band energies (12 atoms, 60 k-points, bands at 15 k-points): 17 s on 16 vCPUs (Intel Xeon)"}, {"method": "r²SCAN, corrected for spin–orbit coupling", "program": "our DFT code", "structure_from": "r²SCAN", "spin_orbit_shift_from": {"formation energy": "r²SCAN+SOC in our DFT code"}, "values": {"formation energy": -0.546}, "vCPU_hours": 0.08, "longest_run": "Our DFT code, r²SCAN+SOC single point with band energies (12 atoms, 60 k-points, bands at 15 k-points): 18 s on 16 vCPUs (AMD EPYC)"}], "hybrid functionals": [{"method": "B3LYP", "program": "our DFT code", "values": {"formation energy": -0.535}, "volume_above_measured_percent": 5.5, "vCPU_hours": 2.1, "longest_run": "Our DFT code, B3LYP single point (12 atoms, 40 k-points, spin-polarised): 2.0 min on 16 vCPUs (AMD EPYC)"}, {"method": "HSE06", "program": "our DFT code", "values": {"formation energy": -0.65}, "volume_above_measured_percent": 0.1, "vCPU_hours": 2.1, "longest_run": "Our DFT code, HSE06 single point (12 atoms, 40 k-points, spin-polarised): 3.0 min on 16 vCPUs (AMD EPYC)"}, {"method": "HSE06", "program": "VASP 6.6.1", "values": {"formation energy": -0.661}, "volume_above_measured_percent": 0.0}, {"method": "HSE06+D3", "program": "our DFT code", "values": {"formation energy": -0.681}, "volume_above_measured_percent": -3.4, "vCPU_hours": 1.7, "longest_run": "Our DFT code, HSE06+D3 single point (12 atoms, 40 k-points, spin-polarised): 95 s on 16 vCPUs (AMD EPYC)"}, {"method": "HSEsol", "program": "our DFT code", "values": {"formation energy": -0.691}, "volume_above_measured_percent": -1.9, "vCPU_hours": 4.0, "longest_run": "Our DFT code, HSEsol relaxation (12 atoms, 40 k-points, 6 steps): 5.1 min on 16 vCPUs (Intel Xeon)"}, {"method": "PBE0", "program": "our DFT code", "values": {"formation energy": -0.671}, "volume_above_measured_percent": 0.1, "vCPU_hours": 2.3, "longest_run": "Our DFT code, PBE0 single point (12 atoms, 40 k-points, spin-polarised): 2.8 min on 16 vCPUs (Intel Xeon)"}, {"method": "r²SCAN0", "program": "our DFT code", "values": {"formation energy": -0.73}, "volume_above_measured_percent": -1.0, "vCPU_hours": 3.5, "longest_run": "Our DFT code, r²SCAN0 single point (12 atoms, 40 k-points, spin-polarised): 6.8 min on 16 vCPUs (Intel Xeon)"}, {"method": "r²SCANh", "program": "our DFT code", "values": {"formation energy": -0.623}, "volume_above_measured_percent": 0.6, "vCPU_hours": 2.1, "longest_run": "Our DFT code, r²SCANh single point (12 atoms, 40 k-points, spin-polarised): 2.5 min on 16 vCPUs (Intel Xeon)"}, {"method": "HSE06, corrected for spin–orbit coupling", "program": "our DFT code", "structure_from": "HSE06", "spin_orbit_shift_from": {"formation energy": "r²SCAN+SOC in our DFT code"}, "values": {"formation energy": -0.641}, "vCPU_hours": 0.68, "longest_run": "Our DFT code, HSE06+SOC single point with band energies (12 atoms, 3×3×3 k-mesh, bands at 2 k-points): 71 s on 32 vCPUs (AMD EPYC)"}]}, "notes_on_the_results": {"notes_on_several_methods": [{"methods": ["r²SCAN", "r²SCAN, corrected for spin–orbit coupling"], "note": "Its formation energy is from fcc Ir (space group Fm-3m) and black As (space group Cmce, not its usual form)."}]}}